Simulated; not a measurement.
{"layers_of": "MeCp", "formula": "C6H7", "series": "Only the coverage changes.", "abbreviations": {"MeCp": "methylcyclopentadienyl, C6H7"}, "face": "Al₃Sc(111)", "about": "Part of a network of reactions for the thermal atomic layer deposition of Al3Sc on itself. The slab was cut from the crystal at rev-vdW-DF2's lattice (a = 4.094 Å), and is 7.3 Å thick, with its lowest 50% of atoms held and Al and Sc outermost. In rev-vdW-DF2 it had the lowest surface energy of 9 endings of 5 low-index faces that aren't polar, each in its smallest cell, at chemical potentials midway between those of the film's equilibria with its two neighbouring solids. In rev-vdW-DF2's tests of this slab with Cl, CO and an adatom, a finer k-mesh than the energies' moved an energy of adsorption by up to 0.03 eV (2.3%), a wider cell (where the site was the same) by 0.04 eV (2.8%), and more held layers by 0.11 eV (7.6%), where the percentages are of those energies' mean size.", "method": "Plane-wave PAW DFT in our DFT code. rev-vdW-DF2 made the structures and vibrations, from starts that learned potentials proposed, and r²SCAN+rVV10, optB88-vdW and RPBE are single points on those structures. optB88-vdW is close kin to rev-vdW-DF2, so their agreement shows little. RPBE has no dispersion, so it binds large fragments too weakly, to the slab and to each other. A star marks what is adsorbed. Energies are electronic, with no zero-point energy unless they say so. PET-MAD ran with D3 dispersion. The slab is Al48Sc16, with its lowest 32 atoms held, in a cell of 1.16 nm² by 27.5 Å, with a dipole correction. Its k-mesh is 2×2 shifted for structures and 3×3 shifted for energies, which are extrapolated from a Gaussian smearing of 0.2 eV. Each energy had a search for lower electronic states. rev-vdW-DF2's also tested for a magnet, and the other methods have spin only where it found one. Each layer is the lowest that was found with every copy whole and touching the slab, and with no atom of the slab over about 1.8 Å from its site. It has to repeat with the cell, so an order that doesn't fit is missed. Copies may not come within bonding distance, of about 1.25 single bonds, except by metal, Si or B atoms, or as bare P. Nothing here tests a layer against breaking up, or against a compound of the film. The cell holds only a few copies, and some counts can't pack evenly in it. So where the binding jumps, and by how much, depends on the cell as well as on the ligand. ", "known_errors": ["Against 9 binding energies of H, O and small molecules on Ru, Rh and Ir, derived from measurements, the mean absolute error was 0.33 eV (29% of the mean size) in rev-vdW-DF2, 0.49 (43%) in r²SCAN+rVV10, 0.33 (29%) in optB88-vdW and 0.29 (25%) in RPBE. In rev-vdW-DF2, all of them were too strong. RPBE's error is mostly that of NH₃ and two alkanes, which it binds too weakly or not at all. In rev-vdW-DF2, 7 differences between them of over 0.2 eV (0.61 on average) were 25% off, and 100% had the right sign. So rev-vdW-DF2 missed our pass mark (0.2 eV and 25%, with differences under 50% off and 85% right in sign). Trends between faces are barely tested. No measured case had a halogen, a precursor or a large ligand, or was on Mo or a compound.", "Against the 7 densest layers seen in vacuum on Ru and Rh, the mean absolute error was 0.10 of a layer (17% of the mean size) in rev-vdW-DF2, 0.14 (23%) in r²SCAN+rVV10, 0.10 (17%) in optB88-vdW and 0.08 (14%) in RPBE. Ours end where one more molecule binds by under 30 kT, partly at assumed temperatures, and Cl's and Br's were 56% and 31% too dense in rev-vdW-DF2, though slow sticking may limit the measured ones. Against 2 measured falls of binding with coverage on Ru, the mean absolute error was 0.18 eV (41% of the mean size) in rev-vdW-DF2, 0.15 (34%) in r²SCAN+rVV10, 0.18 (40%) in optB88-vdW and 0.07 (16%) in RPBE. So rev-vdW-DF2 met our pass mark (20% in the layers, and 0.2 eV and 50% in the falls). No measured case was of a large ligand, or on Mo or a compound.", "For 42 random fragments and faces, a search twice as long from another seed differed by 0.010 eV a copy on average over 216 counts (4% of their mean change with coverage), and 0.24 at worst, where no atom of the slab had moved by over 0.8 Å. Where one had, it was 0.037 eV a copy on average over 69 counts (11% of their mean change with coverage), and 0.23 at worst.", "In 54 random cases with no spin in the narrower cells, VASP's r²SCAN+rVV10 gave the changes in a copy's mean energy with coverage within 0.011 eV of this program's on average (2.4% of their mean size), and 0.05 eV at worst."], "search": "At each count the learned potential PET-MAD began 80 to 112 relaxations, of ordered and random arrangements and of changes to the lowest. Another learned potential also ranked the lowest, with short anneals. DFT relaxed up to 5 of each count, and a lower one may exist.", "reaction": "6 CH4(g) → (MeCp)* + 8.5 H2(g)", "how_to_read": "A further copy's energy is the mean for those added since the row before. Structures have z from the clean slab's highest atom, and leave out H. Distances between copies leave out H.", "clean_face_in_rev-vdW-DF2": {"sides_Å": [[11.58, 0.0], [-5.79, 10.03]], "repeats_of_its_smallest_cell": 4, "work_function_eV": 4.43, "highest_atoms_Å": "Sc 0.00 0.00 -0.20; Sc -2.90 5.02 -0.20; Sc 5.79 0.00 -0.20; Sc 2.89 5.02 -0.20; Al -2.90 10.00 -0.02; Al -0.01 4.99 -0.02; Al 2.89 10.00 -0.02; Al 5.78 4.99 -0.02; Al 1.43 2.52 0.00; Al -1.46 7.53 0.00; Al 7.22 2.52 0.00; Al 4.33 7.53 0.00; Al -1.43 2.53 -0.02; Al -4.32 7.54 -0.02; Al 4.36 2.53 -0.02; Al 1.47 7.54 -0.02"}, "layers": [{"copies": 1, "per_nm²": 0.9, "each_further_copy_eV": {"rev-vdW-DF2": 4.85, "r²SCAN+rVV10": 5.69, "optB88-vdW": 4.81, "RPBE": 6.64, "range": "1.83 eV, 33% of their mean size (0.88 eV without RPBE)", "signs": "agree"}, "in_rev-vdW-DF2": {"copies_by_their_bonds": {"C to 1 Sc (×5)": 1}, "bonds_to_the_slab_Å": {"C–Sc": "2.53 to 2.60"}, "mean_bader_charge_e": -0.61, "work_function_eV": 3.98, "largest_move_of_a_slab_atom_Å": 0.46, "structure_Å": "C 7.90 8.89 3.14; C 6.66 9.56 2.65; C 5.38 8.95 2.52; C 4.40 9.98 2.38; C 5.07 11.23 2.38; C 6.47 10.97 2.52"}}, {"copies": 2, "per_nm²": 1.7, "each_further_copy_eV": {"rev-vdW-DF2": 5.03, "r²SCAN+rVV10": 5.88, "optB88-vdW": 4.94, "RPBE": 6.94, "range": "2.00 eV, 35% of their mean size (0.94 eV without RPBE)", "signs": "agree"}, "mean_of_all_copies_eV": {"rev-vdW-DF2": 4.94, "r²SCAN+rVV10": 5.79, "optB88-vdW": 4.87, "RPBE": 6.79}, "in_rev-vdW-DF2": {"copies_by_their_bonds": {"C to 1 Sc (×5)": 2}, "bonds_to_the_slab_Å": {"C–Sc": "2.52 to 2.60"}, "to_the_nearest_other_copy_Å": "3.68", "mean_bader_charge_e": -0.62, "work_function_eV": 3.81, "largest_move_of_a_slab_atom_Å": 0.55, "structure_Å": "C 2.40 0.55 3.15; C 1.00 0.24 2.72; C 0.41 -1.05 2.64; C -1.00 -0.91 2.51; C -1.29 0.48 2.47; C -0.06 1.18 2.60; C -0.50 5.59 3.15; C -1.90 5.27 2.72; C -2.48 3.97 2.64; C -3.89 4.11 2.51; C -4.19 5.50 2.47; C -2.96 6.21 2.59"}}, {"copies": 3, "per_nm²": 2.6, "each_further_copy_eV": {"rev-vdW-DF2": 5.37, "r²SCAN+rVV10": 6.25, "optB88-vdW": 5.22, "RPBE": 7.44, "range": "2.22 eV, 37% of their mean size (1.03 eV without RPBE)", "signs": "agree"}, "mean_of_all_copies_eV": {"rev-vdW-DF2": 5.08, "r²SCAN+rVV10": 5.94, "optB88-vdW": 4.99, "RPBE": 7.01}, "in_rev-vdW-DF2": {"copies_by_their_bonds": {"C to 1 Sc (×5)": 3}, "bonds_to_the_slab_Å": {"C–Sc": "2.49 to 2.65"}, "to_the_nearest_other_copy_Å": "3.69 to 3.70", "mean_bader_charge_e": -0.63, "work_function_eV": 3.74, "largest_move_of_a_slab_atom_Å": 0.66, "structure_Å": "C 5.28 4.99 3.38; C 3.87 5.00 2.87; C 3.04 6.14 2.71; C 1.70 5.70 2.49; C 1.70 4.28 2.49; C 3.04 3.85 2.69; C -1.21 7.94 3.40; C -0.50 9.17 2.91; C -1.07 10.46 2.75; C -0.02 11.40 2.55; C 1.21 10.69 2.54; C 0.91 9.31 2.75; C 10.38 2.04 3.39; C 11.09 0.82 2.88; C 12.50 0.67 2.72; C 12.79 -0.70 2.51; C 11.57 -1.41 2.49; C 10.52 -0.47 2.70"}}, {"copies": 4, "per_nm²": 3.4, "mean_of_all_copies_eV": {"rev-vdW-DF2": 5.43, "r²SCAN+rVV10": 6.25, "optB88-vdW": 5.32, "RPBE": 7.43}, "in_rev-vdW-DF2": {"copies_by_their_bonds": {"C to 1 Sc (×5)": 3, "C to 1 Al and 1 Sc (×2); C to 1 Sc (×3)": 1}, "bonds_to_the_slab_Å": {"C–Al": "2.26 to 2.28", "C–Sc": "2.37 to 2.74"}, "to_the_nearest_other_copy_Å": "3.19 to 3.27", "mean_bader_charge_e": -0.78, "work_function_eV": 3.43, "largest_move_of_a_slab_atom_Å": 1.48, "structure_Å": "C 2.04 3.18 4.54; C 2.53 4.39 3.81; C 1.84 5.61 3.54; C 2.79 6.60 3.19; C 4.07 6.00 3.21; C 3.91 4.64 3.57; C 10.37 4.15 3.59; C 9.16 4.67 2.89; C 8.00 3.94 2.56; C 6.97 4.85 2.21; C 7.51 6.17 2.29; C 8.88 6.04 2.67; C 7.49 0.21 4.07; C 6.30 0.14 3.16; C 5.49 1.24 2.80; C 4.22 0.76 2.39; C 4.26 -0.66 2.45; C 5.55 -1.04 2.88; C 12.76 -0.57 3.78; C 11.77 -0.04 2.80; C 11.70 1.29 2.35; C 10.41 1.53 1.74; C 9.70 0.24 1.76; C 10.59 -0.71 2.39"}}, {"copies": 5, "per_nm²": 4.3, "mean_of_all_copies_eV": {"rev-vdW-DF2": 6.02, "r²SCAN+rVV10": 6.86, "optB88-vdW": 5.91, "RPBE": 8.08}, "in_rev-vdW-DF2": {"copies_by_their_bonds": {"C to 1 Al and 1 Sc; H to 1 Sc": 1, "C to 1 Sc (×2)": 1, "C to 1 Sc (×5)": 1, "C to 1 Al and 1 Sc; C to 1 Sc (×4)": 1, "no bond to the slab": 1}, "bonds_to_the_slab_Å": {"C–Al": "2.17 to 2.45", "C–Sc": "2.43 to 2.71", "H–Sc": "2.12"}, "to_the_nearest_other_copy_Å": "3.04 to 3.22", "mean_bader_charge_e": -0.67, "work_function_eV": 3.98, "largest_move_of_a_slab_atom_Å": 0.5, "structure_Å": "C -0.48 3.51 5.09; C -0.02 4.37 3.96; C -0.36 5.76 3.78; C 0.30 6.25 2.68; C 1.09 5.17 2.06; C 0.85 4.02 2.95; C 6.68 3.10 5.34; C 7.39 3.77 4.20; C 7.28 5.14 3.83; C 8.15 5.40 2.76; C 8.79 4.17 2.42; C 8.31 3.18 3.33; C 12.55 -1.64 3.40; C 11.68 -0.65 2.71; C 10.33 -0.86 2.31; C 9.75 0.40 1.98; C 10.77 1.39 2.13; C 11.95 0.73 2.55; C 7.02 -0.77 3.64; C 5.88 -0.20 2.85; C 5.72 1.17 2.53; C 4.41 1.38 2.00; C 3.76 0.10 1.96; C 4.68 -0.87 2.47; C 2.57 5.24 5.83; C 3.29 5.21 4.52; C 3.68 6.34 3.78; C 4.39 5.90 2.62; C 4.44 4.47 2.67; C 3.75 4.06 3.84"}}], "denser_layers": "With 6 copies PET-MAD's relaxations left no such layer: two copies came within bonding distance (48 starts); a copy rose out of contact with the slab (16 starts). DFT didn't try that count. Beyond 4 in the cell further copies bind over 3.5 eV more weakly than a lone one in rev-vdW-DF2, so those rows are forced packings. A real layer may saturate well before that, or take up more by rebuilding the face further.", "whether_the_methods_agree_on_further_copies": {"margin_eV": 0.05, "on_each_member's_sign": {"agree": 3, "disagree": 0}, "on_each_pair's_order": {"agree": 3, "disagree": 0}}, "doubts": ["Some of these results are doubtful; see the notes after them."], "notes_on_the_results": {"doubts": ["With 4 in the cell, atoms of the slab move by up to 1.5 Å, which the listed structures don't show. So those energies include a lifting of atoms or a rebuilding of the face, which wasn't searched for itself. They can lie several eV a cell above the lowest, so no further copy's energy is listed between such a row and the next."]}, "run_times": ["a search for a fragment's layers with the learned potential PET-MAD (168 atoms): 5,555 s on 16 vCPUs (AMD EPYC).", "anneals by molecular dynamics, and relaxations with a learned potential, and not DFT, 5 runs (77 to 129 atoms): 32 to 119 s each on one shared H100.", "relaxations with a learned potential, and not DFT, 5 runs (77 to 129 atoms): 1 to 3 s each on one shared H100.", "rev-vdW-DF2 relaxation of a slab in our DFT code, 23 runs (64 to 129 atoms): 17 to 769 s each on 16 vCPUs (AMD EPYC, Intel Xeon).", "rev-vdW-DF2 single point on a slab in our DFT code, with a search for lower electronic states, 7 runs (64 to 129 atoms): 16 to 1,100 s each on 16 vCPUs (AMD EPYC, Intel Xeon).", "r²SCAN+rVV10 single point on a slab in our DFT code, with a search for lower electronic states, 6 runs (64 to 129 atoms): 82 to 296 s each on 16 vCPUs (AMD EPYC, Intel Xeon).", "optB88-vdW single point on a slab in our DFT code, with a search for lower electronic states, 6 runs (64 to 129 atoms): 23 to 65 s each on 16 vCPUs (AMD EPYC, Intel Xeon).", "RPBE single point on a slab in our DFT code, with a search for lower electronic states, 6 runs (64 to 129 atoms): 18 to 74 s each on 16 vCPUs (AMD EPYC, Intel Xeon)."]}